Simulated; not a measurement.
{"material": "amorphous SiO₂/largely crystalline HfO₂ with an oxide layer of 75% Tl and 25% Lu", "family": "dipole layers between amorphous silica and largely crystalline hafnia", "design": {"dopant": "Tl", "codopant": "Lu", "share": 25}, "added_cations_1e14_per_cm2": {"Lu": 1.81, "Tl": 5.44}, "method": "Learned potentials made this structure. NEP89 quenched the two films, and PET-MAD relaxed them, and then, with every mass set to 25 u, melted the middle of the stack at 5000 K, held it at 3200 K for 4.5 ps, cooled it to 1400 K in 9 ps and then to 100 K, and relaxed it. r²SCAN at 500 eV (PAW, Γ point, dipole correction) then relaxed it for up to 12 steps, towards 0.12 eV/Å. Atoms tagged 0 stayed where the potentials put them, and those tagged 2 moved as one body. The undoped stacks' and crystalline oxides' values were calculated beforehand in the DFT code, with the same PAW files. A threshold shift is the vacuum step of a blank, which is the same stack with a layer of HfO₂, less this stack's.", "check_against_measurements": "This method missed its check: for six elements, differences between mean shifts were 0.32 V off, where 0.25 was allowed and predicting no change gives 0.44. That supports a large change's direction, and not its size. The other quantities are unchecked. No measured shift was compared for Lu. No measured shift was compared for Tl.", "limits": "There is no silicon channel, gate metal or fixed charge, and the layer was put at the interface by hand. The potentials have no explicit long-range electrostatics. PET-MAD's energies favour large dipoles more than r²SCAN's do, so it probably exaggerates differences between layers. The slab's free faces can set its gap. The melt's height is fixed by an assumed volume for each oxide, which the added thickness mostly repeats.", "note": "This is one small glass. Its step scatters from glass to glass by 0.6 to 1.2 V, depending on the layer, so only the mean of many is a prediction. A state's shares are as the DFT code divides it among the atoms, and another division would give other shares.", "zero_of_the_shifts": "The blank only adds HfO₂ to HfO₂, which should shift nothing, yet its vacuum step lies 0.26 ± 0.05 V from that of the stack with no layer, for an unknown cause. So the zero of these shifts is unsure by about that much, and those from the blank were mostly more negative than the measured ones.", "threshold_shift_of_all_cells_V": {"mean": -0.872, "standard_error": 0.071, "cells": 125, "mean_from_the_stack_with_no_layer": -0.607}, "r2SCAN": {"vacuum_step_hafnia_less_silica_eV": -1.228, "slab_gap_eV": 3.092, "highest_filled_state_shares": {"O": 0.75, "Si": 0.04, "Hf": 0.0, "Tl": 0.2, "Lu": 0.0}, "lowest_empty_state_shares": {"O": 0.39, "Si": 0.32, "Hf": 0.0, "Tl": 0.3, "Lu": 0.0}, "threshold_shift_V": -0.452, "largest_force_left_eV_per_angstrom": 0.548, "dopants": {"Lu": {"effective_coordination_number": 5.0, "oxygen_bond_angstrom": 2.179, "share_of_its_oxygens_on_Si": 0.45, "share_of_its_oxygens_on_Hf": 0.64}, "Tl": {"effective_coordination_number": 3.0, "oxygen_bond_angstrom": 2.572, "share_of_its_oxygens_on_Si": 0.58, "share_of_its_oxygens_on_Hf": 0.42}}, "Si_O_Si_bridges": 44, "oxygens_on_one_Si": 8, "O_O_bonds": 0}, "structure_from_the_learned_potentials": {"cell_angstrom": [10.5, 10.5, 29.0], "elements": "O O Si O O Si O Si Si O O O Si O O O O O O O O O O Si O O O O O Si Si O Si Si O O O O Si O O O O Si Si O Si Si Si O O Si Si O Si O O O Si O O O Si O Si O O Si O O O Si O O Hf O O O Hf O Hf O O O O O O Hf O O Hf O O O O O Hf O Hf O Hf O Hf O Hf Hf O Hf Hf Hf O Hf O O Hf O O Hf O Hf O Hf O O O O O O O O Hf Hf O Hf O O O O Hf O Hf O O O O Tl Tl Lu Lu O O O Tl O Tl Tl O Tl", "tags": "10111001000001111011110001100110010111100010001010000010110100100001101012122121121112211211112112221122221222212121212211221221111211122221121211111111111111", "positions_angstrom": [[6.736, 7.192, 11.172], [4.267, 9.809, 8.638], [4.942, 10.329, 13.368], [10.478, 1.946, 12.096], [1.964, 1.94, 13.706], [1.011, 0.326, 6.591], [6.202, 9.382, 6.718], [6.869, 0.199, 11.732], [4.406, 6.244, 7.06], [1.91, 1.123, 5.49], [3.037, 5.492, 7.451], [6.726, 3.792, 5.03], [10.164, 8.204, 6.478], [1.061, 6.485, 9.864], [5.204, 0.117, 11.609], [5.097, 8.146, 17.386], [8.958, 3.801, 10.929], [7.624, 4.59, 7.448], [3.491, 3.257, 11.304], [4.98, 9.232, 14.639], [10.026, 1.456, 14.695], [2.54, 8.491, 9.903], [8.337, 10.475, 7.709], [10.288, 6.881, 9.02], [7.386, 8.302, 8.757], [2.002, 3.943, 9.209], [7.784, 9.614, 10.955], [5.408, 3.419, 7.312], [9.9, 5.67, 8.014], [2.16, 7.18, 10.802], [1.985, 9.028, 13.308], [10.489, 1.35, 7.297], [3.357, 1.663, 6.016], [2.429, 4.333, 10.73], [8.288, 2.269, 6.377], [1.051, 4.31, 11.585], [2.044, 8.36, 14.772], [2.722, 0.508, 15.806], [7.742, 8.059, 10.333], [9.252, 4.658, 5.526], [2.946, 2.609, 7.298], [0.332, 9.541, 5.865], [3.114, 5.847, 10.955], [2.288, 4.052, 7.626], [7.985, 3.82, 6.058], [8.599, 2.178, 9.012], [7.862, 2.83, 10.266], [4.647, 9.438, 7.097], [2.749, 9.866, 9.137], [0.233, 6.815, 5.844], [1.908, 10.267, 7.816], [6.268, 4.406, 8.302], [8.918, 1.454, 7.615], [4.84, 5.424, 5.694], [0.495, 1.184, 13.464], [10.433, 8.205, 8.093], [1.769, 7.768, 12.246], [6.595, 3.761, 9.748], [7.622, 9.087, 7.372], [9.21, 7.304, 10.174], [4.16, 0.255, 6.244], [5.475, 5.844, 8.268], [10.162, 3.57, 12.021], [4.175, 7.852, 6.85], [10.364, 5.351, 6.482], [8.543, 8.26, 6.319], [1.026, 4.237, 6.625], [3.156, 1.712, 14.788], [3.316, 9.864, 12.877], [4.233, 2.712, 5.1], [7.32, 1.7, 11.274], [5.255, 3.833, 5.716], [7.86, 4.41, 15.645], [6.843, 0.762, 23.909], [6.236, 2.481, 19.792], [6.846, 4.261, 23.919], [1.591, 0.76, 23.91], [8.102, 1.17, 19.753], [2.887, 9.502, 23.541], [0.751, 10.098, 13.152], [6.954, 6.034, 19.876], [9.613, 2.509, 22.15], [5.47, 0.627, 20.324], [0.945, 4.636, 15.588], [6.376, 2.663, 17.828], [9.284, 7.761, 23.962], [6.891, 6.008, 21.958], [5.231, 9.514, 19.061], [8.447, 7.512, 20.263], [6.888, 9.511, 21.952], [10.072, 6.209, 19.631], [0.17, 0.761, 20.351], [5.921, 5.608, 18.141], [5.52, 7.522, 20.114], [6.892, 2.518, 21.956], [7.987, 3.822, 19.782], [9.546, 2.518, 19.497], [1.639, 6.006, 21.958], [2.89, 2.505, 23.543], [6.843, 7.763, 23.911], [8.621, 9.584, 19.857], [2.914, 5.279, 19.285], [8.139, 9.508, 23.536], [4.359, 9.504, 22.15], [0.225, 0.759, 22.436], [8.14, 2.507, 23.54], [3.218, 6.325, 16.783], [8.14, 6.008, 23.543], [2.888, 6.003, 23.545], [0.225, 7.758, 22.437], [4.033, 7.755, 23.968], [3.267, 1.641, 17.596], [4.037, 4.254, 23.97], [3.198, 8.534, 19.13], [5.474, 7.756, 22.44], [0.562, 7.758, 20.395], [4.362, 6.006, 22.157], [1.394, 9.555, 19.692], [1.591, 7.755, 23.913], [0.228, 4.259, 22.44], [9.312, 3.036, 17.6], [4.201, 6.693, 18.51], [9.284, 0.756, 23.961], [9.611, 9.51, 22.144], [4.017, 2.537, 19.307], [4.032, 0.75, 23.963], [1.642, 2.515, 21.956], [5.601, 4.354, 20.419], [0.248, 4.236, 20.264], [0.575, 6.282, 17.958], [1.832, 4.975, 17.239], [5.479, 4.258, 22.444], [8.469, 5.883, 18.42], [2.508, 3.546, 20.045], [4.704, 0.226, 17.56], [4.364, 2.508, 22.156], [1.638, 9.506, 21.954], [9.287, 4.257, 23.964], [5.473, 0.756, 22.438], [10.142, 9.342, 18.621], [7.55, 4.247, 17.497], [1.595, 4.258, 23.918], [2.076, 0.399, 18.465], [9.612, 6.008, 22.154], [6.716, 10.461, 13.343], [6.735, 7.603, 15.605], [10.2, 8.206, 16.255], [3.57, 9.056, 16.148], [9.726, 3.473, 15.29], [4.545, 1.329, 14.025], [9.642, 4.197, 13.362], [7.154, 9.413, 18.617], [7.1, 0.717, 16.165], [1.705, 3.115, 18.292], [3.197, 1.236, 10.823], [6.701, 5.352, 12.48], [3.341, 2.906, 15.9], [2.746, 5.374, 13.984]]}, "structure_after_r2SCAN": {"cell_angstrom": [10.5, 10.5, 29.0], "elements": "O O Si O O Si O Si Si O O O Si O O O O O O O O O O Si O O O O O Si Si O Si Si O O O O Si O O O O Si Si O Si Si Si O O Si Si O Si O O O Si O O O Si O Si O O Si O O O Si O O Hf O O O Hf O Hf O O O O O O Hf O O Hf O O O O O Hf O Hf O Hf O Hf O Hf Hf O Hf Hf Hf O Hf O O Hf O O Hf O Hf O Hf O O O O O O O O Hf Hf O Hf O O O O Hf O Hf O O O O Tl Tl Lu Lu O O O Tl O Tl Tl O Tl", "tags": "10111001000001111011110001100110010111100010001010000010110100100001101012122121121112211211112112221122221222212121212211221221111211122221121211111111111111", "positions_angstrom": [[6.738, 7.216, 11.19], [4.267, 9.809, 8.638], [4.975, 10.259, 13.369], [10.52, 1.956, 12.122], [2.12, 1.974, 13.583], [1.011, 0.326, 6.591], [6.202, 9.382, 6.718], [6.872, 0.185, 11.7], [4.406, 6.244, 7.06], [1.91, 1.123, 5.49], [3.037, 5.492, 7.451], [6.726, 3.792, 5.03], [10.164, 8.204, 6.478], [1.069, 6.481, 9.848], [5.217, 0.169, 11.58], [5.077, 8.255, 17.515], [8.986, 3.788, 10.957], [7.624, 4.59, 7.448], [3.564, 3.282, 11.254], [4.968, 9.264, 14.725], [10.248, 1.49, 14.767], [2.532, 8.508, 9.907], [8.337, 10.475, 7.709], [10.288, 6.881, 9.02], [7.386, 8.302, 8.757], [2.016, 3.946, 9.209], [7.802, 9.627, 10.909], [5.408, 3.419, 7.312], [9.9, 5.67, 8.014], [2.165, 7.18, 10.781], [2.039, 9.004, 13.284], [10.489, 1.35, 7.297], [3.357, 1.663, 6.016], [2.469, 4.345, 10.724], [8.288, 2.269, 6.377], [1.094, 4.309, 11.582], [2.093, 8.308, 14.727], [2.699, 0.469, 15.632], [7.749, 8.057, 10.33], [9.252, 4.658, 5.526], [2.946, 2.609, 7.298], [0.332, 9.541, 5.865], [3.134, 5.865, 10.935], [2.288, 4.052, 7.626], [7.985, 3.82, 6.058], [8.599, 2.178, 9.012], [7.883, 2.832, 10.28], [4.647, 9.438, 7.097], [2.752, 9.873, 9.136], [0.233, 6.815, 5.844], [1.908, 10.267, 7.816], [6.268, 4.406, 8.302], [8.918, 1.454, 7.615], [4.84, 5.424, 5.694], [0.63, 1.224, 13.463], [10.433, 8.205, 8.093], [1.742, 7.767, 12.216], [6.616, 3.755, 9.743], [7.622, 9.087, 7.372], [9.211, 7.294, 10.172], [4.16, 0.255, 6.244], [5.475, 5.844, 8.268], [10.207, 3.577, 12.034], [4.175, 7.852, 6.85], [10.364, 5.351, 6.482], [8.543, 8.26, 6.319], [1.026, 4.237, 6.625], [3.25, 1.697, 14.728], [3.403, 9.764, 12.827], [4.233, 2.712, 5.1], [7.355, 1.695, 11.293], [5.255, 3.833, 5.716], [7.87, 4.4, 15.667], [7.046, 0.914, 23.987], [6.512, 2.583, 19.893], [7.049, 4.414, 23.997], [1.795, 0.912, 23.987], [8.364, 1.323, 19.903], [3.09, 9.655, 23.618], [0.858, 10.135, 13.141], [7.011, 6.159, 19.936], [9.816, 2.662, 22.228], [5.706, 0.75, 20.393], [1.029, 4.635, 15.717], [6.465, 2.826, 17.952], [9.488, 7.914, 24.039], [7.094, 6.161, 22.035], [5.17, 9.688, 19.103], [8.517, 7.625, 20.381], [7.091, 9.664, 22.03], [10.101, 6.382, 19.733], [0.7, 1.113, 20.364], [5.938, 5.746, 18.233], [5.641, 7.67, 20.217], [7.095, 2.67, 22.033], [8.178, 3.933, 19.833], [9.778, 2.695, 19.473], [1.843, 6.158, 22.035], [3.093, 2.658, 23.621], [7.047, 7.915, 23.988], [8.365, 9.699, 20.052], [3.028, 5.186, 19.247], [8.342, 9.661, 23.614], [4.563, 9.657, 22.228], [0.429, 0.912, 22.514], [8.343, 2.66, 23.618], [3.133, 6.566, 16.942], [8.343, 6.161, 23.62], [3.092, 6.156, 23.623], [0.428, 7.911, 22.514], [4.236, 7.908, 24.045], [2.94, 1.563, 17.538], [4.241, 4.406, 24.047], [3.316, 8.68, 19.4], [5.677, 7.908, 22.517], [0.703, 7.888, 20.448], [4.565, 6.158, 22.234], [1.404, 9.704, 19.762], [1.794, 7.908, 23.99], [0.432, 4.411, 22.518], [9.372, 3.192, 17.604], [4.231, 6.814, 18.657], [9.487, 0.908, 24.038], [9.814, 9.662, 22.222], [3.805, 2.292, 19.287], [4.235, 0.903, 24.041], [1.845, 2.668, 22.034], [5.75, 4.411, 20.474], [0.366, 4.393, 20.326], [0.545, 6.483, 18.041], [1.781, 5.173, 17.41], [5.682, 4.41, 22.521], [8.496, 6.033, 18.497], [2.511, 3.462, 20.061], [4.55, 0.32, 17.587], [4.568, 2.661, 22.234], [1.841, 9.659, 22.031], [9.491, 4.409, 24.041], [5.677, 0.908, 22.515], [10.01, 9.598, 19.002], [7.614, 4.413, 17.536], [1.798, 4.411, 23.996], [1.86, -0.102, 17.935], [9.815, 6.161, 22.231], [6.734, 10.332, 13.295], [6.883, 7.989, 15.83], [10.314, 9.449, 16.464], [3.473, 9.021, 16.235], [9.791, 3.505, 15.347], [4.65, 1.295, 14.002], [9.732, 4.208, 13.394], [7.114, 9.559, 18.618], [6.687, 1.131, 16.014], [1.524, 3.083, 18.339], [3.232, 1.273, 10.776], [6.792, 5.364, 12.533], [3.401, 2.798, 15.921], [2.648, 5.611, 14.111]]}, "run_times": ["melt and quench of 2 cells with the learned potential PET-MAD, 64 runs (158 atoms): 1,978 to 5,809 s each on 4 vCPUs (AMD EPYC, Intel Xeon).", "r²SCAN relaxation, 126 runs (158 atoms): 113 to 1,008 s each on 16 vCPUs (AMD EPYC, Intel Xeon).", "HSE06 single point, 3 runs (158 atoms): 393 to 486 s each on 16 vCPUs (AMD EPYC)."]}